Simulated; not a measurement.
{"formula": "Hf8Bi", "space_group": "I4/mmm", "property": "orbital make-up of the electronic states", "method": {"name": "r²SCAN, with Löwdin's projections of the states", "program": "our DFT code", "known_error": "In our tests on 61 crystals, our DFT code and VASP agreed within 0.05 eV on a centre and 1 point on a share nine times in ten, but another choice of orbitals often changes a share by 10 to 60% of itself, and typically moves a centre by 0.1 eV, or by 0.3 for an early metal's d and 0.7 for a metal's p."}, "notes": ["Our DFT code projects the states on free atoms' orbitals, made orthogonal by Löwdin's method, and our own script averages over energy, so counts and shares are approximate.", "A shell's centre is the mean energy of the middle 80% of its filled states, over all its element's atoms, and its marks are the means around their 10% and 90% points. Its count includes its share of the bonds, so a formally empty shell has one too.", "Energies are from the Fermi level, and states are counted down to −17 eV. A shell may have gaps between its marks, so its centre is a mean and needn't be a level. Weight in a distant band can pull a mark far out, and the centre too.", "Densities of states are of both spins, and are converged to about 5%, except beside narrow peaks and in dips. Those at the Fermi level are averaged over about 0.1 eV, so beside a steep edge they take in its tail.", "The rest of the states lies in shells that aren't named, such as most elements' outer s, or in no orbital, as between the atoms. Most metals' empty p shells aren't projected on, so their neighbours' counts and shares take in part of that weight.", "These states are calculated without spin–orbit coupling, which would split Bi 6p and Hf 5d."], "values": {"filled_shells": {"Hf 5d": {"electrons_per_atom": 3.0, "centre_eV": -1.57, "lower_mark_eV": -3.6, "upper_mark_eV": -0.3}, "Bi 6s": {"electrons_per_atom": 1.6, "centre_eV": -11.93, "lower_mark_eV": -12.3, "upper_mark_eV": -8.5}, "Bi 6p": {"electrons_per_atom": 3.6, "centre_eV": -3.73, "lower_mark_eV": -5.6, "upper_mark_eV": -1.3}}, "states_at_the_fermi_level_per_eV_per_atom": 0.8, "mean_states_per_eV_per_atom_in_ranges_from_the_fermi_level": {"−1.5 to 0 eV": 1.07, "−0.3 to 0 eV": 1.16, "0 to 0.3 eV": 0.75, "0 to 1.5 eV": 0.91}, "shares_at_the_fermi_level_percent": {"Hf 5d": 83, "Bi 6p": 4, "Bi 6s": 1, "the rest": 13}, "states_at_the_fermi_level_per_eV_per_atom_of_its_element": {"Hf 5d": 0.75, "Bi 6s": 0.038, "Bi 6p": 0.26}}, "structure": {"cell": {"a": 9.806, "c": 4.231}, "sites": [["Hf", "8h", 0.3269, 0.3269, 0], ["Hf", "8i", 0.3389, 0, 0], ["Bi", "2a", 0, 0, 0]], "relaxed_in": "r²SCAN", "starting_structure": "a calculated one from the Alexandria database"}, "ground_state": {"method": "r²SCAN", "program": "our DFT code", "energy_above_hull_meV_per_atom": 22, "magnetic_order": "none"}, "notes_on_the_results": {"notes": ["Within 1.5 eV of the Fermi level the density of states, per eV and atom and averaged over about 0.1 eV, is highest (1.44) at −0.90 eV. It stays above half of that from −2.03 to +1.13 eV, which reaches beyond those 1.5 eV. Within 1.5 eV of the Fermi level it is lowest (0.64) at +1.20 eV."]}, "run_times": {"this_property": ["Our DFT code, r²SCAN single point with density of states (9 atoms, 9×9×9 k-mesh, 17×17×17 k-mesh for the density of states): 55 s on 16 vCPUs (AMD EPYC)."]}}